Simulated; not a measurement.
{"formula": "NiO2", "space_group": "P-3m1", "property": "point defect", "of": {"defect": "interstitial Cu"}, "method": {"name": "HSE06 supercell at one k-point, with the atoms held where r²SCAN+rVV10 left them after a search in PBEsol, and corrected for its size", "program": "VASP 6.6.1, with our DFT code for the band gap and the permittivities, and pydefect 0.10.1 for the correction", "known_error": "This sort of defect wasn't checked systematically, but donors' levels deeper than 0.1 eV were 0.3 eV from measured ones on average, and anion vacancies' 0.5 eV."}, "notes": ["Charges from +3 to −1 were calculated, in a supercell of 72 atoms whose images lie 9.6 Å apart. There, at one mean-value k-point, away from Γ, VASP relaxed 14 defect structures with PBEsol, and then, with r²SCAN+rVV10, the best at each charge that the defect held. A relaxation stops, often at its first step in the second functional, once it is predicted to gain under 4 meV more in the first or 8 meV in the second, and that gain is counted. One that runs out of steps may have up to 50 meV left. The size correction (after Kumagai and Oba) uses a static permittivity of 4.5 to 17.9 by axis.", "Where Cu has a partly filled d or f shell, its levels are less sure, since its structures and spins are r²SCAN's, and a hybrid too can misplace such a shell.", "In such a compound of Ni, HSE06's gap may be too wide as well as too narrow, and the levels' depths err with it.", "The remaining notes are on the crystal's structure and ground state.", "The gap in r²SCAN+rVV10 is typically 20 to 30% too narrow, by our tests."], "caution": "Some of these results are doubtful; see the notes after them.", "values": {"host_band_gap_eV": 2.48, "stable_charges": null, "transition_levels": [{"charges": "+2/0", "above_valence_band_eV": null, "below_conduction_band_eV": null}]}, "structure": {"cell": {"a": 2.772, "c": 4.335}, "sites": [["Ni", "1a", 0, 0, 0], ["O", "2d", "1/3", "2/3", 0.2168]], "relaxed_in": "r²SCAN+rVV10", "starting_structure": "a calculated one from the Materials Project"}, "ground_state": {"method": "r²SCAN+rVV10", "program": "our DFT code", "energy_above_hull_meV_per_atom": 19, "magnetic_order": "none"}, "notes_on_the_results": {"notes": ["VASP then ran HSE06 on three of the defect's structures and on the perfect cell, with the atoms held. Those are the states that were stable in r²SCAN or might become so, and the hybrid hasn't tested any other charge. The valence-band top is the perfect cell's highest level, moved by r²SCAN's step from its k-point to the true top, and the gap of 2.5 eV is HSE06's by our DFT code.", "At a charge of +1 it was run only without spin, between two states that have spin. So a lower state there may have been missed, and the level that skips it isn't settled.", "As the Fermi level rises through the gap, the defect's charge seems to go from +2 to 0. (+2/0) isn't settled, and came out 1.76 eV above the valence-band top and 0.72 eV below the conduction-band bottom. It takes more than one electron at once (negative U), and there the charge +1 lies 0.14 eV higher. No negative state was found to be stable in the gap (but no starting structure put a second electron into the first one's distortion).", "Counting from the valence-band top, the study from r²SCAN+rVV10's energies, in the same gap, has (+2/+1) at 1.30 eV; (+1/0) at 2.37 eV. That study's energy at a charge of 0 isn't plain r²SCAN's, whose self-interaction tends to spread a carrier. The trapped electron's energy is taken from its orbital, as calculated in the same structure without that carrier. Not all of that study's levels are settled.", "At a charge of 0, with one unpaired electron and 52% of the atoms' spin on one Ni, it has 6 O at 2.01 to 2.05 Å and 2 Ni at 2.44 Å. At a charge of +2, with one unpaired electron and 65% of the atoms' spin on one Cu, it has 6 O at 2.00 to 2.05 Å.", "At a charge of 0, HSE06 leaves a force of 0.8 eV/Å, net of any in the perfect cell, on an atom, so that state might gain up to some tenths of an eV by relaxing.", "Each charge's spin was chosen in PBEsol, at a k-point that splits degenerate levels, so a higher one may be the true one. Only the nearest neighbours are listed, so longer bonds may be left out. The host's Ni may turn high-spin beside a defect, which wasn't sought, so lower states may have been missed."]}, "run_times": {"this_property": ["Our DFT code, r²SCAN single point, 2 runs (3 atoms): 4 s (384 k-points) and 4 s (1,521 k-points) on 4 vCPUs (AMD EPYC).", "Our DFT code, r²SCAN single point with band energies, 3 runs (3 atoms): from 4 s (384 k-points, bands at 256 k-points) to 4 s (756 k-points, bands at 4 k-points) on 4 vCPUs (AMD EPYC), summing to 12 s.", "Our DFT code, HSE06 single point with band energies (3 atoms, 600 k-points, bands at 5 k-points): 29 s on 16 vCPUs (AMD EPYC).", "Our DFT code, r²SCAN DFPT Γ-point phonons, permittivity and Born charges with their ground state (3 atoms, 847 k-points, further k-points of its own for the field's response): 17 s on 4 vCPUs (AMD EPYC).", "pydefect, finite-size charge corrections, 20 runs: 2 to 4 s each on 4 vCPUs, summing to 43 s.", "Its runs, timed or not, include those on the perfect crystal, and the semilocal search for the defect's structures."]}}